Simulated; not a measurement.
{"formula": "Ba2Sc2O5", "space_group": "Pbam", "property": "Seebeck coefficient against doping and temperature", "of": {"carriers": "holes"}, "method": {"name": "Boltzmann equation at a constant relaxation time, on HSE06's bands with spin–orbit coupling, as our own script fitted them to its levels and r²SCAN's", "program": "The DFT code and BoltzTraP2 26.3.1", "known_error": "In our only tests with gaps over 1 eV in r²SCAN, on three oxides and TiCoSb, whose gaps reach 2.2 eV, it fell short of all 14 measured coefficients, typically by a third. Our checks add no k-points between the lines that a note describes, so a value can occasionally be off by several times what they show, above all where many bands cross near an edge, as in a supercell."}, "notes": ["Each mass is that of one parabolic band with as many holes and the same conductivity or Seebeck coefficient.", "While one sign of carrier conducts, the coefficient depends on how the relaxation time changes with energy, and not on its length. The second set of values has scattering in proportion to the density of states, which in doped crystals missed measurements by more, nearly always falling short, and sometimes had the wrong sign.", "Doping only moves the Fermi level in the static crystal's bands, which is crude at 10²¹ per cm³. Phonon drag and polarons are left out, and whether the crystal can be so doped or so heated isn't calculated.", "The remaining notes are on the crystal's structure and ground state.", "The gap in r²SCAN is typically 20 to 30% too narrow, by our tests."], "caution": "Some of these results are doubtful; see the notes after them.", "values": {"net_doping_per_cm3": [1e+18, 1e+19, 1e+20, 1e+21], "seebeck_coefficient_microvolt_per_K": {"300 K": [724, 526, 328, 138], "600 K": [781, 583, 384, 185], "900 K": [809, 610, 412, 212]}, "seebeck_coefficient_with_scattering_by_density_of_states_microvolt_per_K": {"300 K": [712, 514, 318, 136], "600 K": [786, 587, 389, 194], "900 K": [812, 614, 415, 215]}, "seebeck_coefficient_by_axis_microvolt_per_K": {"a": {"300 K": [715, 516, 318, 123], "600 K": [757, 559, 360, 157], "900 K": [784, 586, 387, 187]}, "b": {"300 K": [647, 449, 250, 55], "600 K": [713, 514, 316, 126], "900 K": [804, 606, 410, 237]}, "c": {"300 K": [738, 539, 342, 149], "600 K": [794, 596, 397, 197], "900 K": [817, 618, 419, 218]}}, "conductivity_over_relaxation_time_1e18_per_ohm_m_s": {"300 K": [0.006, 0.06, 0.6, 5.7], "600 K": [0.0055, 0.055, 0.55, 5.3], "900 K": [0.005, 0.05, 0.5, 4.9]}, "conductivity_over_relaxation_time_by_axis_1e18_per_ohm_m_s": {"a": {"300 K": [0.0054, 0.054, 0.53, 4.8], "600 K": [0.0043, 0.043, 0.42, 3.9], "900 K": [0.0035, 0.035, 0.35, 3.2]}, "b": {"300 K": [0.0014, 0.014, 0.13, 0.69], "600 K": [0.00067, 0.0067, 0.065, 0.47], "900 K": [0.0005, 0.005, 0.049, 0.43]}, "c": {"300 K": [0.011, 0.11, 1.1, 11], "600 K": [0.011, 0.11, 1.1, 12], "900 K": [0.011, 0.11, 1.1, 11]}}, "fermi_level_below_the_valence_band_top_eV": {"300 K": [-0.16, -0.1, -0.04, 0.04], "600 K": [-0.37, -0.25, -0.13, 0.01], "900 K": [-0.58, -0.41, -0.23, -0.03]}, "conductivity_mass_in_electron_masses": {"300 K": [4.7, 4.7, 4.7, 5.0], "600 K": [5.1, 5.1, 5.2, 5.3], "900 K": [5.6, 5.6, 5.6, 5.8]}, "seebeck_mass_in_electron_masses": {"300 K": [6.0, 6.0, 5.9, 5.4], "600 K": [4.6, 4.6, 4.6, 4.2], "900 K": [3.8, 3.8, 3.8, 3.5]}, "highest_power_factor_over_relaxation_time_1e10_W_per_m_K2_s": {"300 K": 11, "600 K": 18, "900 K": 22}, "doping_at_that_power_factor_per_cm3": {"300 K": 7e+20, "600 K": 1e+21, "900 K": 1e+21}, "seebeck_coefficient_at_that_power_factor_microvolt_per_K": {"300 K": 165, "600 K": 185, "900 K": 212}, "gap_of_these_bands_eV": 4.17}, "structure": {"cell": {"a": 5.967, "b": 11.808, "c": 3.996}, "sites": [["Ba", "4g", 0.2344, 0.1264, 0], ["Sc", "4h", 0.2364, 0.8674, 0.5], ["O", "2b", 0, 0, 0.5], ["O", "4g", 0.1928, 0.4013, 0], ["O", "4h", 0.0202, 0.742, 0.5]], "relaxed_in": "r²SCAN", "starting_structure": "a calculated one from the Materials Project"}, "ground_state": {"method": "r²SCAN", "program": "dft", "energy_above_hull_meV_per_atom": 18, "magnetic_order": "none"}, "notes_on_the_results": {"notes": ["The bands are r²SCAN's, corrected by a fit to HSE06's own levels at 38 k-points. Near the edges the fit misses a point that is left out of it by about 2 meV, on average.", "The bands have a gap of 4.17 eV, against a gap of 3.14 eV in r²SCAN with spin–orbit coupling.", "Within 0.3 eV of their top, the valence bands have maxima at the zone-boundary point k = (0.5, 0.5, 0.5) (one valley, shared by 2 bands). Here k is in the reciprocal axes of the conventional cell. Valleys with a barrier of under 15 meV between them count as one. Where two bands cross, the interpolation can make the crossing look like a valley.", "The sums count the calculated bands' states within 1.2 eV of the band edges, with BoltzTraP2's limit on the Fermi function's argument (fd._FD_XMAX) set to 60. For the second set, our script finds the mean squared velocity at each energy in bins of 0.005 meV, on up to eight randomly shifted k-meshes.", "BoltzTraP2 interpolated the bands from 522 k-points that symmetry leaves distinct, and misses further points near the edges by about 1 meV. The crystal's lattice planes lie up to 11.8 Å apart, so each k-point near a band edge was put on a line of 16 across the zone, at right angles to those planes. As a check, the sums were repeated with lines of half as many, and with a Fourier series that is smoother from one line to the next, each time with other random shifts. That changes the given tables of Seebeck coefficients and conductivities by 3% or less, with a coefficient's size taken as at least 86 μV/K and at most 500.", "The values without an axis are for grains of all orientations side by side. It can conduct under 5% as well along b as it does at best, so the coefficient there is of little use.", "The highest power factor is sought among the dopings of 10¹⁷ to 10²¹ per cm³ that give the coefficient the carriers' own sign, and leave the Fermi level within 0.5 eV of the gap. At 600 and 900 K it is still rising at one of those limits."]}, "run_times": {"this_property": ["r²SCAN+SOC single point with band energies, 10 runs (18 atoms, 32 k-points): from 17 s (bands at 9 k-points) to 4.4 min (bands at 101 k-points) on 16 vCPUs, summing to 16 min.", "Gaussian-process model of a hybrid's correction to the bands, 3 runs: 1 to 3 s each on 4 vCPUs (Intel Xeon), summing to 6 s.", "HSE06+SOC single point with band energies, 3 runs (18 atoms, 18 k-points, light settings): from 2.9 min (bands at 9 k-points) to 3.3 min (bands at 12 k-points) on 16 vCPUs (AMD EPYC), summing to 9.1 min.", "BoltzTraP2, band interpolation and Boltzmann transport, 3 runs (18 atoms, 13 bands): from 18 s (285 irreducible k-points) to 24 s (522 irreducible k-points) on 4 vCPUs (AMD EPYC), summing to 61 s.", "BoltzTraP2, band interpolation and search for valleys (18 atoms, 13 bands, 124 irreducible k-points): 3 s on 4 vCPUs (AMD EPYC).", "Together these used 6.6 vCPU-hours."]}}